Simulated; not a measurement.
{"formula": "Y2Pt2In", "space_group": "P4/mbm", "property": "electron–phonon coupling and superconductivity", "method": {"name": "Harmonic phonons and their coupling to the electrons by linear response in r²SCAN, without spin–orbit coupling, and then the isotropic Eliashberg equations, with an assumed μ* of 0.13, the conventional value (arXiv:cond-mat/9604124), which we take at the phonons' root mean square energy", "program": "dft", "known_error": "In our tests on 39 superconductors it gave 0.3 to 5.5 times the measured transition temperature, and typically 1.3 times, on 20 its λ was typically 1.5 times the value inferred from experiment, and a few metals that hardly superconduct, or don't, got transitions of up to 12 K."}, "notes": ["The mesh of phonons stands for a supercell 13 Å wide. The electrons' smearing of 0.4 eV, with which the phonons were calculated, can hide a weak charge-density wave. For the sums over the Fermi surface, the phonons and their coupling were interpolated onto a much denser mesh.", "Spin–orbit coupling is left out, which may matter with Pt.", "Our own script gets the gap at 0 K, which is Δ and not 2Δ, from the isotropic transition by Mitrović's fit, the coherence length from that gap, and the penetration depth from λ and the plasma energy, as means over directions for a crystal without defects."], "caution": "Some of these results are doubtful; see the notes after them.", "structure": {"cell": {"a": 7.738, "c": 3.671}, "sites": [["Y", "4g", 0.1705, 0.6705, 0], ["Pt", "4h", 0.37, 0.87, 0.5], ["In", "2b", 0, 0, 0.5]], "relaxed_in": "r²SCAN", "starting_structure": "a calculated one from the Materials Cloud three-dimensional crystals database, as copied in the data set Massive Atomic Diversity"}, "values": {"electron_phonon_coupling_lambda": 0.56, "lambda_by_the_element_that_moves": {"Y": 0.17, "Pt": 0.27, "In": 0.12}, "three_lowest_branches_share_of_lambda_percent": 22, "most_strongly_coupled_share_of_the_zone_that_gives_half_of_lambda_percent": 44, "superconducting_temperature_K": 1.1, "superconducting_temperature_at_other_mu_star_K": {"0.10": 1.8, "0.16": 0.66}, "superconducting_temperature_anisotropic_K": 1.3, "superconducting_temperature_by_mcmillans_formula_K": 1.3, "superconducting_temperature_by_allen_and_dynes_formula_K": 1.3, "superconducting_gap_meV": 0.17, "gap_spread_percent": 58, "london_penetration_depth_nm": 56, "coherence_length_nm": 400, "sommerfeld_coefficient_with_phonon_enhancement_mJ_per_K2_per_mol_of_formula_units": 11, "states_of_both_spins_at_fermi_level_per_eV_per_atom": 0.59, "plasma_energy_eV": 4.4, "root_mean_square_fermi_speed_1e6_m_per_s": 0.52, "coupling_weighted_logarithmic_mean_phonon_energy_meV": 9.3, "coupling_weighted_root_mean_square_phonon_energy_meV": 12, "lambda_times_mean_square_phonon_energy_meV2": 74, "phonon_energy_below_which_half_of_lambda_lies_meV": 8.9, "highest_phonon_energy_meV": 24}, "ground_state": {"method": "r²SCAN", "program": "dft", "energy_above_hull_meV_per_atom": 30, "magnetic_order": "none"}, "notes_on_the_results": {"notes": ["The anisotropic transition temperature is from equations that let the gap vary over the Fermi surface, and follow the density of states away from the Fermi level. At a quarter of that temperature, the middle 90% of the states at the Fermi level have gaps of 0.15 to 0.26 meV, a spread of 58% of their mean.", "With an eighth of the points on the mesh for the Fermi surface, λ comes out within 1%, and the transition within 0.1 K. The full mesh's density of states is within 3% of the converged one. The phonons' own mesh wasn't refined. At q = (0.5, 0, 0) and q = (0.5, 0, 0.5) in the reciprocal axes of the cell that is given, where a distortion would double the primitive cell, the phonons are merely interpolated, so an instability there could be missed.", "The remaining notes are on the crystal's structure and ground state.", "Learned potentials relaxed some other structures of this formula and put them higher, and DFT didn't calculate them, so one may still be lower."]}, "run_times": {"this_property": ["r²SCAN single point, 2 runs (10 atoms): 7 s (54 k-points) and 16 s (400 k-points) on 4 vCPUs (AMD EPYC).", "r²SCAN relaxation (10 atoms, 180 k-points, 4 steps): 6 s on 16 vCPUs (AMD EPYC).", "r²SCAN DFPT electron–phonon coupling with its ground state, Boltzmann resistivity and Eliashberg equations (10 atoms, 216 k-points, 8-point q-mesh, 4,096-point fine k- and q-mesh): 31 min on 60 vCPUs (Intel Xeon).", "Together these used 32 vCPU-hours."]}}